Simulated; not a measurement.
{"formula": "YNi4P3", "space_group": "P4/mmm", "property": "plasma frequency and Fermi velocity", "method": {"name": "r²SCAN", "program": "The DFT code and BoltzTraP2 26.3.1", "known_error": "In our tests on 28 metals, its plasma frequencies missed the measured ones by 13% in the median and were mostly too high, most of all in the magnets Fe and FeSn, at 1.7 and 2.6 times the measured."}, "notes": ["BoltzTraP2 interpolated the bands from 3087 irreducible k-points. The sums over the Fermi surface are at 300 K, without spin–orbit coupling. The plasma frequency is Drude's, unscreened. All electrons are taken to have one mean free path λ, which isn't calculated. Correlations that make electrons heavier are left out."], "values": {"plasma_frequency_eV": 4.84, "rms_fermi_velocity_1e5_m_per_s": 4.54, "resistivity_times_mean_free_path_1e-16_ohm_m2": 9.95, "lowest_plasma_frequency_eV": 4.57, "highest_plasma_frequency_eV": 4.97, "resistivity_times_mean_free_path_along_best_axis_1e-16_ohm_m2": 9.42, "resistivity_times_mean_free_path_along_worst_axis_1e-16_ohm_m2": 11.2}, "structure": {"cell": {"a": 3.808, "c": 7.22}, "sites": [["Y", "1a", 0, 0, 0], ["Ni", "4i", 0, 0.5, 0.3236], ["P", "1b", 0, 0, 0.5], ["P", "2h", 0.5, 0.5, 0.1604]], "relaxed_in": "r²SCAN", "starting_structure": "a calculated one from the Alexandria database"}, "ground_state": {"method": "r²SCAN", "program": "dft", "energy_above_hull_meV_per_atom": 23, "magnetic_order": "none"}, "notes_on_the_results": {"notes": ["The plasma frequency is 4.97 eV in the ab plane and 4.57 along c, with a root mean square of 4.84. On their own k-mesh, these sums have 0.57 states per eV and atom at the Fermi level.", "The resistivity times λ is 9.42 × 10⁻¹⁶ Ω m² in the ab plane and 11.2 along c, with a harmonic mean of 9.95."]}, "run_times": {"this_property": ["r²SCAN single point with band energies, 2 runs (8 atoms, 400 k-points): 13 s (bands at 84 k-points) and 15 s (bands at 192 k-points) on 4 vCPUs (AMD EPYC).", "r²SCAN single point with band energies, 8 runs (8 atoms, 400 k-points): from 7 s (bands at 450 k-points) to 17 s (bands at 1,544 k-points) on 16 vCPUs (AMD EPYC), summing to 87 s.", "BoltzTraP2, band interpolation and Boltzmann transport, 5 runs (8 atoms, 5 bands): from 6 s (84 irreducible k-points) to 95 s (3,087 irreducible k-points) on 4 vCPUs (AMD EPYC), summing to 2.2 min.", "Together these used 34 vCPU-minutes."]}}